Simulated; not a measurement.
{"formula": "Eu2P3N7", "space_group": "P-42_1m", "property": "electric field gradients and quadrupole couplings", "method": {"name": "r²SCAN", "program": "dft", "known_error": "In our tests on 74 crystals, none a known magnet or with a U, 83 quadrupole couplings lay typically 10% from the measured ones, but small ones can be far off, and in four salts with nearly degenerate d orbitals Fe's Mössbauer splittings were mostly 1.6 to 3 times too large."}, "notes": ["The gradients are for atoms at rest. Vzz is the tensor's principal value of largest size. A coupling is the size of eQVzz/h, for the isotope's tabulated quadrupole moment Q (Stone, IAEA, INDC(NDS)-0833, 2021). A site's number counts its element's sites in the structure's order.", "Spin–orbit coupling is left out, which can move the gradients at and beside Eu. In our tests it moved some heavy elements' by next to nothing, and Bi's in Bi₂Se₃ by over half.", "The gradients are those of the magnetic state, whose order, uneven filling of the orbitals or slight distortion can give a site a gradient or an asymmetry that the structure's symmetry forbids. Where it makes a site's atoms differ, the largest is given. An NQR line leaves out the hyperfine field of that order, which would split it.", "The remaining notes are on the crystal's structure and ground state.", "r²SCAN can make the volume of a compound of divalent Eu 5% too small. It also binds trivalent Eu too weakly, by about 0.6 eV for each Eu atom beyond its usual error, in our test against measurement.", "r²SCAN can choose the wrong magnetic order in a metal."], "caution": "Some of these results are doubtful; see the notes after them.", "structure": {"cell": {"a": 7.412, "c": 5.162}, "sites": [["Eu", "4e", 0.1628, 0.6628, 0.4895], ["P", "2a", 0, 0, 0], ["P", "4e", 0.3586, 0.8586, 0.0311], ["N", "2c", 0, 0.5, 0.8362], ["N", "4e", 0.3573, 0.8573, 0.7253], ["N", "8f", 0.083, 0.1644, 0.8199]], "relaxed_in": "r²SCAN", "starting_structure": "a guess, made by putting other elements into another crystal's structure, and relaxing or resizing it with learned potentials"}, "values": {"sites": {"Eu": {"Vzz_1e21_V_per_m2": null}, "P1": {"Vzz_1e21_V_per_m2": 2.9, "asymmetry": 0.0}, "P2": {"Vzz_1e21_V_per_m2": -3.82, "asymmetry": 0.12}, "N1": {"Vzz_1e21_V_per_m2": 4.49, "asymmetry": 0.53, "Vzz_axis": "at right angles to c", "isotope": "14N", "quadrupole_coupling_size_MHz": 2.22, "highest_NQR_line_MHz": 1.96}, "N2": {"Vzz_1e21_V_per_m2": 2.91, "asymmetry": 0.45, "Vzz_axis": "towards a neighbouring P", "isotope": "14N", "quadrupole_coupling_size_MHz": 1.44, "highest_NQR_line_MHz": 1.24}, "N3": {"Vzz_1e21_V_per_m2": 5.44, "asymmetry": 0.68, "Vzz_axis": "at right angles to c", "isotope": "14N", "quadrupole_coupling_size_MHz": 2.69, "highest_NQR_line_MHz": 2.47}}}, "ground_state": {"method": "r²SCAN", "program": "dft", "energy_above_hull_meV_per_atom": 0, "magnetic_order": "ferromagnetic"}, "notes_on_the_results": {"notes": ["In 10²¹ V/m², Vzz comes out as +14.5 (asymmetry 0.97) at Eu. That isn't given as a value, since the f shell isn't half full, and this calculation can't be relied on for which of its orbitals are filled.", "By Löwdin's projections, N1's p orbital along the axis of Vzz holds 1.34 electrons, and the two across it 1.58 each on average; N2's p orbital along the axis of Vzz holds 1.34 electrons, and the two across it 1.50 each on average; N3's p orbital along the axis of Vzz holds 1.29 electrons, and the two across it 1.57 each on average. These counts move charge from anions to cations, so they compare only between sites with like neighbours, and to about 0.03 electron. In our tests such counts followed large changes of a gradient, but not always those of about 10%.", "At P1 and P2, a coarser mesh of k-points may change the gradient by up to a quarter, or by 0.04 × 10²¹ V/m² where it is small.", "Where the asymmetry is near 1, Vzz's sign and axis say little.", "The remaining notes are on the crystal's structure and ground state.", "Its Eu has a moment of about 6 μB, which marks it as trivalent, or nearly so. The real trivalent ion has no moment in its ground state, since its orbital moment, which is left out here, cancels its spin. r²SCAN also puts its one empty majority-spin 4f level at or just above the Fermi level, which closes any real gap or makes it far too narrow.", "r²SCAN puts europium's filled 4f states too high, which often closes a gap, and then makes its magnetic order unreliable. In that functional the crystal's electrons nearly fill whole bands, so the real one may well be a semiconductor."]}, "run_times": {"this_property": ["r²SCAN single point with electric field gradients, 2 runs (24 atoms, spin-polarised): 98 s (300 k-points) and 3.0 min (648 k-points) on 16 vCPUs (AMD EPYC).", "r²SCAN single point (24 atoms, 300 k-points, spin-polarised): 1.8 min on 16 vCPUs (Intel Xeon).", "Together these used 1.7 vCPU-hours."]}}